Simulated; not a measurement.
{"material": "amorphous SiO₂/largely crystalline HfO₂ with an oxide layer of 75% Be and 25% Ca", "family": "dipole layers between amorphous silica and largely crystalline hafnia", "design": {"dopant": "Be", "codopant": "Ca", "share": 25}, "added_cations_1e14_per_cm2": {"Be": 5.44, "Ca": 1.81}, "method": "Learned potentials made this structure. NEP89 quenched the two films, and PET-MAD relaxed them, and then, with every mass set to 25 u, melted the middle of the stack at 5000 K, held it at 3200 K for 4.5 ps, cooled it to 1400 K in 9 ps and then to 100 K, and relaxed it. r²SCAN at 500 eV (PAW, Γ point, dipole correction) then relaxed it for up to 12 steps, towards 0.12 eV/Å. Atoms tagged 0 stayed where the potentials put them, and those tagged 2 moved as one body. The undoped stacks' and crystalline oxides' values were calculated beforehand in the DFT code, with the same PAW files. A threshold shift is the vacuum step of a blank, which is the same stack with a layer of HfO₂, less this stack's.", "check_against_measurements": "This method missed its check: for six elements, differences between mean shifts were 0.32 V off, where 0.25 was allowed and predicting no change gives 0.44. That supports a large change's direction, and not its size. The other quantities are unchecked. No measured shift was compared for Be. No measured shift was compared for Ca.", "limits": "There is no silicon channel, gate metal or fixed charge, and the layer was put at the interface by hand. The potentials have no explicit long-range electrostatics. PET-MAD's energies favour large dipoles more than r²SCAN's do, so it probably exaggerates differences between layers. The slab's free faces can set its gap. The melt's height is fixed by an assumed volume for each oxide, which the added thickness mostly repeats.", "note": "This is one small glass. Its step scatters from glass to glass by 0.6 to 1.2 V, depending on the layer, so only the mean of many is a prediction. A state's shares are as the DFT code divides it among the atoms, and another division would give other shares.", "zero_of_the_shifts": "The blank only adds HfO₂ to HfO₂, which should shift nothing, yet its vacuum step lies 0.26 ± 0.05 V from that of the stack with no layer, for an unknown cause. So the zero of these shifts is unsure by about that much, and those from the blank were mostly more negative than the measured ones. This layer's mean shift is negative from the blank and positive from the stack with no layer, so the calculation doesn't show which way it moves a threshold.", "threshold_shift_of_all_cells_V": {"mean": -0.222, "standard_error": 0.069, "cells": 128, "mean_from_the_stack_with_no_layer": 0.042}, "r2SCAN": {"vacuum_step_hafnia_less_silica_eV": -1.273, "slab_gap_eV": 3.867, "highest_filled_state_shares": {"O": 0.94, "Si": 0.01, "Hf": 0.03, "Be": 0.02, "Ca": 0.0}, "lowest_empty_state_shares": {"O": 0.4, "Si": 0.0, "Hf": 0.6, "Be": 0.0, "Ca": 0.0}, "threshold_shift_V": 0.477, "largest_force_left_eV_per_angstrom": 0.07, "dopants": {"Be": {"effective_coordination_number": 3.16, "oxygen_bond_angstrom": 1.582, "share_of_its_oxygens_on_Si": 0.21, "share_of_its_oxygens_on_Hf": 0.84}, "Ca": {"effective_coordination_number": 5.3, "oxygen_bond_angstrom": 2.432, "share_of_its_oxygens_on_Si": 0.58, "share_of_its_oxygens_on_Hf": 0.75}}, "Si_O_Si_bridges": 40, "oxygens_on_one_Si": 16, "O_O_bonds": 0}, "structure_from_the_learned_potentials": {"cell_angstrom": [10.5, 10.5, 28.0], "elements": "O Si O O Si O O O Si O O O Si Si O O Si O O Si Si Si O O O O O O O Si Si O O Si O Si Si O Si O O O O O O O Si O O Si O Si O Si O Si O O O Si O O O Si O O Si Si O O O O O O Hf O O Hf O Hf O Hf O O Hf O O O O O O Hf O O Hf Hf O O Hf O Hf O O O O O O Hf Hf Hf O Hf O Hf Hf O Hf O O O O Hf O O O Hf Hf O O Hf O O O Hf O O Hf O O O Hf O O O O Be Be O Ca O Be O O Be Be O Be Ca O O", "tags": "1110100111100111100000000110110111001101000010001111101001101001000010112221222212112121221121211111221121111122211211221122122112221211122212211111111111111111", "positions_angstrom": [[7.353, 4.138, 16.814], [7.838, 7.386, 12.387], [5.962, 6.133, 9.325], [5.727, 4.44, 7.462], [5.186, 8.558, 11.429], [9.86, 3.636, 6.063], [4.069, 10.345, 7.801], [8.676, 7.085, 11.038], [0.121, 10.408, 11.474], [6.898, 3.819, 9.855], [6.24, 7.48, 12.061], [3.89, 1.062, 5.459], [5.192, 7.603, 6.247], [6.858, 0.089, 9.656], [1.211, 4.864, 10.551], [3.143, 5.908, 9.338], [1.532, 6.091, 9.501], [2.062, 2.992, 5.811], [9.553, 6.292, 6.221], [6.739, 4.906, 8.62], [4.602, 10.347, 6.256], [10.162, 10.208, 6.689], [0.714, 2.523, 7.999], [4.682, 3.587, 5.375], [3.867, 2.398, 7.717], [1.642, 5.25, 13.29], [9.636, 9.398, 10.632], [0.279, 1.008, 5.891], [9.004, 2.5, 9.043], [9.754, 7.886, 10.113], [3.622, 2.554, 6.098], [0.785, 7.335, 10.261], [5.502, 2.346, 11.92], [6.172, 4.855, 15.936], [6.201, 0.14, 6.424], [4.479, 6.776, 9.09], [0.759, 5.228, 14.683], [0.383, 1.189, 10.456], [4.22, 1.172, 8.743], [3.572, 1.429, 10.196], [7.399, 4.626, 5.487], [4.439, 8.884, 5.549], [8.222, 4.952, 7.934], [5.248, 6.187, 5.452], [5.841, 1.126, 8.958], [1.017, 6.368, 7.928], [5.783, 4.693, 5.87], [9.318, 7.638, 8.556], [3.272, 3.66, 11.728], [1.745, 4.205, 11.972], [3.379, 1.189, 12.865], [3.898, 2.134, 11.68], [8.362, 8.585, 13.382], [8.778, 4.847, 6.387], [6.13, 9.693, 10.766], [7.301, 9.563, 6.926], [8.658, 9.953, 6.147], [0.882, 2.937, 12.396], [4.099, 9.044, 12.507], [10.303, 7.266, 7.312], [7.642, 1.171, 10.659], [10.142, 0.188, 8.243], [4.367, 7.405, 7.617], [8.078, 2.759, 10.322], [7.586, 9.566, 8.529], [0.325, 8.695, 6.658], [10.347, 1.604, 9.01], [0.586, 2.57, 6.383], [8.736, 3.449, 11.608], [6.732, 8.081, 6.524], [10.153, 4.066, 14.597], [4.36, 7.919, 10.21], [8.744, 9.418, 20.611], [5.244, 6.696, 20.81], [1.745, 8.17, 22.196], [3.374, 5.567, 18.915], [3.486, 1.774, 22.62], [10.491, 0.333, 21.09], [5.238, 4.166, 20.614], [10.491, 5.582, 21.097], [4.736, 5.011, 16.689], [5.246, 8.169, 22.201], [4.404, 2.79, 18.31], [8.622, 0.19, 17.525], [6.992, 0.332, 21.097], [7.666, 9.174, 15.722], [6.99, 1.771, 22.625], [6.066, 0.474, 17.823], [10.494, 9.465, 22.563], [1.742, 6.695, 20.808], [9.74, 1.309, 15.162], [7.562, 1.81, 17.408], [1.741, 1.446, 20.804], [6.191, 0.082, 13.43], [8.738, 2.918, 22.201], [8.525, 4.387, 18.512], [0.036, 8.132, 18.658], [7.734, 1.973, 13.278], [4.198, 0.865, 17.352], [7.232, 5.96, 19.012], [1.739, 2.917, 22.197], [6.998, 9.465, 22.573], [7.022, 1.529, 15.551], [7.966, 6.127, 13.411], [3.494, 7.025, 22.62], [2.072, 7.981, 17.025], [0.312, 0.429, 18.897], [0.261, 1.393, 17.028], [8.284, 7.295, 15.15], [0.544, 6.687, 17.188], [10.491, 1.77, 22.621], [3.492, 5.582, 21.095], [8.743, 6.696, 20.809], [4.262, 10.484, 14.199], [8.115, 0.141, 14.296], [8.741, 1.448, 20.808], [9.72, 2.539, 13.345], [7.001, 2.94, 19.066], [3.496, 9.468, 22.572], [10.496, 7.023, 22.624], [1.876, 2.571, 17.219], [8.553, 7.707, 18.902], [5.25, 9.416, 20.615], [5.242, 1.444, 20.811], [6.977, 8.558, 18.245], [8.745, 8.169, 22.198], [6.991, 5.581, 21.098], [9.422, 2.785, 17.769], [9.761, 0.481, 12.744], [3.491, 0.332, 21.094], [6.982, 4.214, 22.575], [1.748, 9.417, 20.61], [8.975, 6.934, 17.053], [5.238, 2.92, 22.2], [2.498, 9.364, 14.316], [10.254, 5.499, 18.806], [1.598, 9.468, 18.507], [8.733, 4.168, 20.617], [6.996, 7.022, 22.625], [1.739, 4.166, 20.614], [3.107, 4.175, 17.55], [10.484, 4.214, 22.571], [3.487, 4.217, 22.572], [3.337, 10.497, 18.944], [10.453, 6.64, 15.099], [2.5, 9.243, 15.882], [6.547, 1.336, 12.478], [4.48, 1.694, 15.42], [5.218, 6.964, 18.128], [1.442, 9.632, 11.828], [5.504, 3.136, 19.354], [1.642, 5.167, 16.142], [6.592, 6.413, 15.733], [2.482, 9.211, 12.787], [5.821, 2.376, 15.051], [5.968, 3.894, 14.645], [7.343, 9.723, 17.256], [6.72, 4.284, 12.545], [1.604, 10.397, 16.672], [4.087, 9.714, 16.161]]}, "structure_after_r2SCAN": {"cell_angstrom": [10.5, 10.5, 28.0], "elements": "O Si O O Si O O O Si O O O Si Si O O Si O O Si Si Si O O O O O O O Si Si O O Si O Si Si O Si O O O O O O O Si O O Si O Si O Si O Si O O O Si O O O Si O O Si Si O O O O O O Hf O O Hf O Hf O Hf O O Hf O O O O O O Hf O O Hf Hf O O Hf O Hf O O O O O O Hf Hf Hf O Hf O Hf Hf O Hf O O O O Hf O O O Hf Hf O O Hf O O O Hf O O Hf O O O Hf O O O O Be Be O Ca O Be O O Be Be O Be Ca O O", "tags": "1110100111100111100000000110110111001101000010001111101001101001000010112221222212112121221121211111221121111122211211221122122112221211122212211111111111111111", "positions_angstrom": [[7.27, 4.1, 16.678], [7.81, 7.364, 12.319], [5.963, 6.135, 9.324], [5.727, 4.44, 7.462], [5.168, 8.572, 11.384], [9.86, 3.636, 6.063], [4.069, 10.345, 7.801], [8.671, 7.044, 10.997], [0.105, 10.388, 11.452], [6.888, 3.812, 9.842], [6.217, 7.476, 11.984], [3.89, 1.062, 5.459], [5.192, 7.603, 6.247], [6.853, 0.099, 9.633], [1.186, 4.828, 10.495], [3.147, 5.901, 9.345], [1.532, 6.077, 9.486], [2.062, 2.992, 5.811], [9.553, 6.292, 6.221], [6.739, 4.906, 8.62], [4.602, 10.347, 6.256], [10.162, 10.208, 6.689], [0.714, 2.523, 7.999], [4.682, 3.587, 5.375], [3.867, 2.398, 7.717], [1.592, 5.254, 13.208], [9.618, 9.377, 10.62], [0.279, 1.008, 5.891], [8.997, 2.494, 9.008], [9.76, 7.865, 10.106], [3.622, 2.554, 6.098], [0.786, 7.312, 10.262], [5.461, 2.327, 11.866], [6.088, 4.833, 15.82], [6.201, 0.14, 6.424], [4.479, 6.776, 9.09], [0.695, 5.235, 14.588], [0.359, 1.186, 10.457], [4.22, 1.172, 8.743], [3.54, 1.407, 10.178], [7.399, 4.626, 5.487], [4.439, 8.884, 5.549], [8.222, 4.952, 7.934], [5.248, 6.187, 5.452], [5.84, 1.149, 8.948], [1.017, 6.368, 7.928], [5.783, 4.693, 5.87], [9.318, 7.638, 8.556], [3.238, 3.646, 11.697], [1.706, 4.183, 11.919], [3.331, 1.174, 12.828], [3.857, 2.121, 11.652], [8.324, 8.569, 13.3], [8.778, 4.847, 6.387], [6.094, 9.724, 10.737], [7.301, 9.563, 6.926], [8.658, 9.953, 6.147], [0.855, 2.914, 12.354], [4.074, 9.025, 12.465], [10.303, 7.266, 7.312], [7.647, 1.169, 10.628], [10.142, 0.188, 8.243], [4.367, 7.405, 7.617], [8.078, 2.752, 10.287], [7.586, 9.566, 8.529], [0.325, 8.695, 6.658], [10.347, 1.604, 9.01], [0.586, 2.57, 6.383], [8.734, 3.454, 11.564], [6.732, 8.081, 6.524], [10.084, 4.078, 14.513], [4.337, 7.943, 10.172], [8.647, 9.382, 20.477], [5.148, 6.66, 20.676], [1.649, 8.134, 22.062], [3.264, 5.556, 18.784], [3.39, 1.738, 22.486], [10.395, 0.297, 20.956], [5.141, 4.13, 20.48], [10.395, 5.546, 20.963], [4.661, 4.987, 16.582], [5.15, 8.133, 22.066], [4.319, 2.767, 18.198], [8.526, 0.15, 17.425], [6.896, 0.296, 20.963], [7.579, 9.15, 15.624], [6.894, 1.735, 22.491], [5.984, 0.46, 17.736], [10.398, 9.429, 22.429], [1.646, 6.659, 20.674], [9.658, 1.31, 15.106], [7.488, 1.781, 17.296], [1.644, 1.41, 20.67], [6.14, 0.066, 13.35], [8.642, 2.882, 22.067], [8.442, 4.363, 18.382], [-0.041, 8.097, 18.551], [7.7, 1.96, 13.199], [4.117, 0.849, 17.258], [7.141, 5.94, 18.879], [1.642, 2.882, 22.063], [6.901, 9.429, 22.439], [6.93, 1.5, 15.45], [7.907, 6.103, 13.341], [3.397, 6.99, 22.486], [2.001, 7.966, 16.912], [0.222, 0.396, 18.775], [0.195, 1.378, 16.94], [8.205, 7.281, 15.071], [0.473, 6.662, 17.094], [10.394, 1.735, 22.487], [3.396, 5.546, 20.961], [8.647, 6.66, 20.675], [4.215, 10.447, 14.137], [8.066, 0.123, 14.22], [8.645, 1.413, 20.674], [9.684, 2.522, 13.29], [6.916, 2.932, 18.94], [3.4, 9.432, 22.437], [10.399, 6.987, 22.49], [1.792, 2.562, 17.123], [8.465, 7.692, 18.785], [5.153, 9.38, 20.481], [5.146, 1.409, 20.677], [6.886, 8.526, 18.116], [8.649, 8.133, 22.064], [6.895, 5.545, 20.964], [9.342, 2.756, 17.668], [9.75, 0.45, 12.724], [3.395, 0.296, 20.96], [6.885, 4.178, 22.44], [1.652, 9.381, 20.476], [8.904, 6.903, 16.944], [5.142, 2.884, 22.065], [2.452, 9.316, 14.246], [10.168, 5.474, 18.693], [1.512, 9.442, 18.384], [8.636, 4.132, 20.482], [6.9, 6.986, 22.491], [1.642, 4.131, 20.48], [3.026, 4.154, 17.432], [10.388, 4.178, 22.437], [3.391, 4.181, 22.438], [3.248, 10.461, 18.829], [10.392, 6.644, 14.994], [2.45, 9.209, 15.805], [6.501, 1.326, 12.424], [4.403, 1.677, 15.34], [5.132, 6.957, 17.981], [1.433, 9.611, 11.764], [5.423, 3.125, 19.223], [1.575, 5.159, 16.036], [6.509, 6.392, 15.629], [2.458, 9.18, 12.729], [5.739, 2.356, 14.949], [5.87, 3.872, 14.532], [7.242, 9.706, 17.15], [6.681, 4.262, 12.466], [1.555, 10.389, 16.56], [4.043, 9.669, 16.087]]}, "run_times": ["melt and quench of 2 cells with the learned potential PET-MAD, 64 runs (160 atoms): 3,147 to 11,234 s each on 4 vCPUs (AMD EPYC, Intel Xeon).", "r²SCAN relaxation, 128 runs (160 atoms): 100 to 1,109 s each on 16 vCPUs (AMD EPYC, Intel Xeon).", "HSE06 single point, 4 runs (160 atoms): 388 to 697 s each on 16 vCPUs (AMD EPYC, Intel Xeon)."]}